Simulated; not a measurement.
{"formula": "LaGa6", "space_group": "P4/nbm", "property": "optical response and colour of a metal", "method": {"name": "r²SCAN", "program": "dft", "known_error": "In our tests on 21 metals, its reflectance near 633 nm missed the measured one by 4 percentage points in the median, but by 19 to 28 in copper, TiN and AuAl₂, and in an earlier test by 38 in VN."}, "notes": ["The spectrum is that of independent particles, without local fields or spin–orbit coupling. The free electrons' damping isn't calculated, but taken as 0.1 eV. The transitions between bands are smeared by 0.1 eV, and their lifetimes, which would smooth peaks and dips, are left out.", "A reflectance is a flat surface's at normal incidence, and the colour is that of its mirror reflection in daylight. They and ε are means over polarisations. The film is free-standing and has that mean ε, and the sunlight is AM1.5G. The sphere is far smaller than the wavelength, and a value for a range is a mean over photon energy. The dip is the lowest clear local minimum from 390 to 750 nm, and its place is only rough.", "r²SCAN misplaces the f levels of La, so the transitions from or to them are unreliable.", "The lowest plasmon is taken as the first energy at which ε₁ rises through zero with an ε₂ under 2, or under 5 if that zero is sharp. The strongest peak of energy loss can lie far higher. Over 8 eV ε₁ often grazes zero, so the plasmon can be many eV wide, and another zero could have counted. Its energy hasn't been tested against measurement.", "The remaining notes are on the crystal's structure and ground state.", "A real form can lie above another if it is made at high pressure or temperature. DFT can also misrank two forms, as r²SCAN puts rutile above anatase, and hcp Co above bcc."], "values": {"unscreened_plasma_energy_of_free_electrons_eV": 3.99, "least_unscreened_plasma_energy_over_polarisations_eV": 2.7, "polarisation_of_plasmon_and_onset": "across c", "lowest_plasmon_eV": 13.83, "interband_onset_eV": null, "reflectance_percent": {"450 nm": 59, "550 nm": 62, "633 nm": 65, "650 nm": 64}, "permittivity_at_633_nm": {"ε1": -3.6, "ε2": 35}, "dip_in_reflectance": {"wavelength_nm": 460, "reflectance_percent": 59}, "interband_ε2": {"0.5 eV": 38, "0.75 eV": 54, "1 eV": 54, "1.25 eV": 39, "1.5 eV": 35, "2 eV": 33, "3 eV": 23, "5 eV": 6.6}, "plasmonic_quality_−ε1/ε2_at_633_nm": 0.1, "colour_CIELAB": {"L*": 83, "a*": 1, "b*": 3, "C*": 3}, "sunlight_absorbed_by_an_opaque_piece_percent": 36, "daylight_through_a_10_nm_film_percent": 15, "width_of_hyperbolic_range_eV": 0.0, "absorption_of_a_small_sphere_in_water_um2_per_um3": {"400 to 700 nm": 10, "700 to 1350 nm": 3.1}, "mean_interband_ε2_from_800_to_2500_nm": 46}, "structure": {"origin_choice": 2, "cell": {"a": 6.084, "c": 7.687}, "sites": [["La", "2c", 0.75, 0.25, 0], ["Ga", "4g", 0.25, 0.25, 0.161], ["Ga", "8m", 0.0186, 0.9814, 0.3422]], "relaxed_in": "r²SCAN", "starting_structure": "a calculated one from the Materials Project"}, "ground_state": {"method": "r²SCAN", "program": "dft", "energy_above_hull_meV_per_atom": 15, "magnetic_order": "none"}, "notes_on_the_results": {"notes": ["The free electrons' plasma energy is 3.99 eV (4.5 across c and 2.7 along c). The plasmon is given for light polarised across c, where the crystal conducts best. That polarisation's ε₁ first rises through zero at 0.52 eV, but with an ε₂ of 62 that is too damped to count as a plasmon. The lowest zero that is sharp, or has little loss, is the plasmon at 13.83 eV.", "Up to 8 eV, the mean ε₂ of the transitions between bands has a local peak of 55 at 0.9 eV. For light polarised across c, the ε₂ of the transitions between bands is already over 1 at 0.3 eV, the lowest energy that is looked at, so no onset is given. A clear window, in which it stays under 1 just above the plasmon, is looked for only where the plasmon lies under 5 eV.", "At 633 nm, by axis, ε is −9.7 + 34i across c and 8.8 + 36i along c. Depending on the polarisation, it reflects 67% across c and 60% along c, a contrast of 7 points.", "The absorption of a small sphere of it in water has no strong, clear peak between 0.5 and 5 eV, but rises to 60 μm² per μm³ by 5 eV. The sphere's plasmon needs ε₁ near −3.5 and a small ε₂.", "From 0.95 eV to 2.74 eV, ε₁ is negative for one polarisation and positive for another, and that is the widest of several such stretches. But to count as hyperbolic it has to be larger in size than ε₂ in both, and no such range is 0.05 eV wide. Within that stretch it comes nearest at 1.24 eV, where ε is −16 + 45i across c and 28 + 33i along c.", "The remaining notes are on the crystal's structure and ground state.", "The crystal lies 15 meV per atom above another structure of this formula, one from our own calculations in space group C2/m."]}, "run_times": {"this_property": ["r²SCAN single point with independent-particle optics (14 atoms, 200 k-points, 106 empty bands): 31 min on 4 vCPUs (AMD EPYC)."]}}